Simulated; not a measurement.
{"formula": "CaTaO2N", "space_group": "Pmc2_1", "property": "effective masses", "method": {"name": "r²SCAN without spin–orbit coupling or phonons, as the bare bands' conductivity masses, averaged over each edge's carriers at 300 K", "program": "The DFT code and BoltzTraP2 26.3.1", "known_error": "In our tests against HSE06 with spin–orbit coupling, r²SCAN's mean masses were 8% off for the electrons of 12 semiconductors and 13% off for the holes of nine, which were mostly too light."}, "notes": ["A carrier's mass is the harmonic mean over directions.", "The distance to the next band is the least at one k-point, among the states within 0.1 eV of the edge.", "Spin–orbit coupling on its heavy atoms can change the masses markedly.", "Coordinates of k are in the reciprocal axes of the conventional cell.", "The remaining notes are on the crystal's structure and ground state.", "The gap in r²SCAN is typically 20 to 30% too narrow, by our tests."], "caution": "The crystal's structure or ground state is in some doubt; see the notes after the results.", "structure": {"cell": {"a": 7.788, "b": 5.559, "c": 5.667}, "sites": [["Ca", "2a", 0, 0.2352, 0], ["Ca", "2b", 0.5, 0.2565, 0.0825], ["Ta", "4c", 0.2543, 0.2645, 0.5469], ["O", "2a", 0, 0.329, 0.5475], ["O", "2b", 0.5, 0.1531, 0.5026], ["O", "4c", 0.2034, 0.0378, 0.2348], ["N", "4c", 0.2953, 0.4643, 0.8154]], "relaxed_in": "r²SCAN", "starting_structure": "a calculated one from the Materials Project"}, "values": {"electron_mass_mₑ": 0.87, "electron_masses_by_direction_mₑ": {"along b": 0.79, "along a": 0.88, "along c": 0.96}, "electron_density_of_states_mass_mₑ": 0.83, "effective_density_of_conduction_states_at_300_K_per_cm3": 1.9e+19, "conduction_bottom_at": "Γ", "distance_to_the_next_conduction_band_eV": 0.14, "hole_mass_mₑ": 1.0, "hole_masses_by_direction_mₑ": {"along c": 0.36, "along b": 13, "along a": 25}, "hole_density_of_states_mass_mₑ": 4.4, "effective_density_of_valence_states_at_300_K_per_cm3": 2.3e+20, "valence_top_at": "zone-boundary point k = (0.5, 0, 0)", "distance_to_the_next_valence_band_eV": 0.16}, "ground_state": {"method": "r²SCAN", "program": "dft", "energy_above_hull_meV_per_atom": 1, "magnetic_order": "none"}, "notes_on_the_results": {"notes": ["The remaining notes are on the crystal's structure and ground state.", "Learned potentials relaxed some other structures of this formula and put them higher, and DFT didn't calculate them, so one may still be lower."]}, "run_times": {"this_property": ["r²SCAN single point with band energies, 6 runs (20 atoms, 36 k-points): from 16 s (bands at 50 k-points) to 35 s (bands at 320 k-points) on 16 vCPUs (AMD EPYC), summing to 2.6 min.", "r²SCAN single point with band energies (20 atoms, 36 k-points, bands at 1 k-point): 14 s on 4 vCPUs (AMD EPYC).", "BoltzTraP2, band interpolation and Boltzmann transport (20 atoms, 5 bands, 743 irreducible k-points): 22 s on 4 vCPUs (AMD EPYC).", "Together these used 45 vCPU-minutes."]}}